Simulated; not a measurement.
{"formula": "HfTe4Cl6", "space_group": "P-1", "property": "electric field gradients and quadrupole couplings", "method": {"name": "r²SCAN+rVV10", "program": "dft", "known_error": "In our tests on 74 crystals, 83 quadrupole couplings of various elements lay typically 10% from the measured ones, and within 25% four times in five, though small ones can be far off."}, "notes": ["The gradients are for atoms at rest. Vzz is the tensor's principal value of largest size. A coupling is the size of eQVzz/h, for the isotope's tabulated quadrupole moment Q (Stone, IAEA, INDC(NDS)-0833, 2021). A site's number counts its element's sites in the structure's order.", "Spin–orbit coupling is left out, which can move the gradients at and beside Hf and Te. In our tests it moved some heavy elements' by next to nothing, and Bi's in Bi₂Se₃ by over half."], "caution": "The crystal's structure or ground state is in some doubt; see the notes after the results.", "structure": {"cell": {"a": 6.672, "b": 6.707, "c": 8.035, "alpha": 73.62, "beta": 76.56, "gamma": 85.37}, "sites": [["Hf", "1a", 0, 0, 0], ["Te", "2i", 0.2731, 0.681, 0.451], ["Te", "2i", 0.4894, 0.5849, 0.7092], ["Cl", "2i", 0.122, 0.641, 0.1111], ["Cl", "2i", 0.211, 0.0178, 0.7001], ["Cl", "2i", 0.2814, 0.1317, 0.0803]], "relaxed_in": "r²SCAN+rVV10", "starting_structure": "a measured one from the Crystallography Open Database"}, "values": {"sites": {"Hf": {"Vzz_1e21_V_per_m2": -9.86, "asymmetry": 0.13, "isotope": "177Hf", "quadrupole_coupling_size_MHz": 803, "highest_NQR_line_MHz": 172}, "Te1": {"Vzz_1e21_V_per_m2": -45.5, "asymmetry": 0.67}, "Te2": {"Vzz_1e21_V_per_m2": -44.8, "asymmetry": 0.7}, "Cl1": {"Vzz_1e21_V_per_m2": 5.78, "asymmetry": 0.57, "Vzz_axis": "at 18° to its shortest bond (to Hf)", "isotope": "35Cl", "quadrupole_coupling_size_MHz": 11.4, "highest_NQR_line_MHz": 6.01}, "Cl2": {"Vzz_1e21_V_per_m2": 5.96, "asymmetry": 0.67, "Vzz_axis": "at 16° to its shortest bond (to Hf)", "isotope": "35Cl", "quadrupole_coupling_size_MHz": 11.8, "highest_NQR_line_MHz": 6.31}, "Cl3": {"Vzz_1e21_V_per_m2": 5.72, "asymmetry": 0.69, "Vzz_axis": "towards a neighbouring Hf", "isotope": "35Cl", "quadrupole_coupling_size_MHz": 11.3, "highest_NQR_line_MHz": 6.08}}}, "ground_state": {"method": "r²SCAN+rVV10", "program": "dft", "energy_above_hull_meV_per_atom": 6, "magnetic_order": "none"}, "notes_on_the_results": {"notes": ["By Löwdin's projections, Cl1's p orbital along the axis of Vzz holds 1.75 electrons, and the two across it 1.86 each on average; Cl2's p orbital along the axis of Vzz holds 1.76 electrons, and the two across it 1.87 each on average; Cl3's p orbital along the axis of Vzz holds 1.76 electrons, and the two across it 1.85 each on average. These counts move charge from anions to cations, so they compare only between sites with like neighbours, and to about 0.03 electron. In our tests an imbalance of under 0.2 electron followed the gradient poorly.", "The remaining notes are on the crystal's structure and ground state.", "In our tests on crystals of molecules, so narrow a gap in r²SCAN+rVV10 was typically 25 to 40% narrower than HSE06's."]}, "run_times": {"this_property": ["r²SCAN+rVV10 single point with electric field gradients (11 atoms, 120 k-points): 18 s on 16 vCPUs (Intel Xeon).", "r²SCAN+rVV10 single point (11 atoms, 120 k-points): 30 s on 16 vCPUs (Intel Xeon).", "Together these used 13 vCPU-minutes."]}}